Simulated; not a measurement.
{"formula": "C20H30Se", "space_group": "C2", "property": "band gap", "method": {"name": "HSE06, without phonons or spin–orbit coupling, but for the values that name the coupling", "program": "dft", "known_error": "In our tests on crystals of molecules or rare-gas atoms, HSE06's gap was 2 to 4.6 eV narrower than our G₀W₀'s and 3.8 narrower than one measured band gap, though 0.3 above one edge of absorption."}, "notes": ["Coordinates of k are in the reciprocal axes of the conventional cell."], "structure": {"cell": {"a": 11.121, "b": 6.768, "c": 12.137, "beta": 109.61}, "sites": [["C", "4c", 0.1014, 0, 0.3232], ["C", "4c", 0.1034, 0.4562, 0.7297], ["C", "4c", 0.1295, 0.0392, -0.0014], ["C", "4c", 0.1751, 0.756, 0.137], ["C", "4c", 0.1764, 0.3369, 0.663], ["C", "4c", 0.1876, 0.9476, 0.1149], ["C", "4c", 0.1973, 0.6748, 0.5747], ["C", "4c", 0.23, 0.5719, 0.7851], ["C", "4c", 0.2394, 0.0252, 0.3296], ["C", "4c", 0.2454, 0.6745, 0.2566], ["H", "4c", 0.0271, 0.546, 0.6713], ["H", "4c", 0.0497, 0.1385, 0.2956], ["H", "4c", 0.0511, 0.8851, 0.2622], ["H", "4c", 0.0677, 0.3769, 0.7907], ["H", "4c", 0.0816, 0.932, 0.9308], ["H", "4c", 0.097, 0.9632, 0.4096], ["H", "4c", 0.101, 0.715, 0.5707], ["H", "4c", 0.1173, 0.6567, 0.0695], ["H", "4c", 0.1226, 0.2801, 0.5759], ["H", "4c", 0.178, 0.6065, 0.2938], ["H", "4c", 0.192, 0.6169, 0.489], ["H", "4c", 0.1986, 0.1234, 0.9717], ["H", "4c", 0.191, 0.0544, 0.75], ["H", "4c", 0.2271, 0.7269, 0.8093], ["H", "4c", 0.254, 0.8104, 0.5892], ["Se", "2a", 0, 0.2382, 0]], "relaxed_in": "r²SCAN+rVV10", "starting_structure": "a measured one from the Crystallography Open Database"}, "values": {"band_gap_eV": 4.77, "gap_type": "indirect, but nearly direct", "valence_top_at": "zone-boundary point k = (0, 0, 0.5)", "conduction_bottom_at": "zone-boundary point k = (0.5, 0.5, 0)", "least_direct_gap_eV": 4.8, "least_direct_gap_at": "zone-boundary point k = (0.5, 0.5, 0)", "band_gap_with_spin_orbit_eV": 4.77}, "ground_state": {"method": "r²SCAN+rVV10", "program": "dft", "energy_above_hull_meV_per_atom": 139, "band_gap_eV": 3.87, "magnetic_order": "none"}, "notes_on_the_results": {"notes": ["Spin–orbit coupling doesn't change the gap in r²SCAN on this structure, and so is taken not to change HSE06's.", "The remaining notes are on the crystal's structure and ground state.", "Its volume ends 6% smaller than in the measured structure from which it began. The calculation leaves out thermal and zero-point expansion."]}, "run_times": {"this_property": ["HSE06 single point with band energies (51 atoms, 15 k-points, bands at 5 k-points): 25 s on 16 vCPUs (AMD EPYC).", "r²SCAN single point, 2 runs (51 atoms): 10 s (24 k-points) and 17 s (96 k-points) on 16 vCPUs (AMD EPYC).", "r²SCAN single point with band energies, 2 runs (51 atoms, 24 k-points): 18 s (bands at 52 k-points) and 23 s (bands at 74 k-points) on 16 vCPUs (AMD EPYC).", "r²SCAN+SOC single point with band energies (51 atoms, 24 k-points, with a search for the band edges over many further k-points): 74 s on 16 vCPUs (AMD EPYC).", "Together these used 45 vCPU-minutes.", "Of these, the runs added for a study of the band edges with spin–orbit coupling (methods run: r²SCAN, r²SCAN+SOC) used 38 vCPU-minutes.", "A calculation may also rest on runs that weren't added for it."]}}